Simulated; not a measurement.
{"property": "core-level binding energies and their shifts (XPS)", "surface": "bare AlN(10-10)", "species": "WF6 (tungsten hexafluoride), adsorbed whole. Its W is bonded to 1 N of the surface; 3 of its F are each bonded to 1 Al of the surface.", "structure_from": "r²SCAN+rVV10 in our DFT code relaxed it, after a search with a learned potential. It's the lowest structure found in which the adsorbate stays whole, but the search also met a lower product of a reaction. In that functional it lies at -4.04 eV from the clean slab and the free adsorbate.", "series": ["Core levels after adsorption of compounds of W on bare AlN(10-10), changing the ligands", "Core levels after adsorption of the compounds MF6 on bare AlN(10-10), changing the central atom M", "Core levels after adsorption of WF6 on the bare nonpolar faces of hexagonal semiconductors, changing the compound", "Core levels after adsorption of WF6 on AlN(10-10), changing how the surface is ended"], "slab": "The slab was cut from the bulk crystal, with 4 bilayers and a bare, relaxed back. The lowest 2 are held. Here its cell has 48 Al, 48 N, W and 6 F in all, on 0.93 nm², which makes 1.08 of the added species per nm².", "definition": "A binding energy is the energy that takes one electron out of that atom's core shell, with the other electrons relaxed and the nuclei held, as in the main line of an X-ray photoelectron spectrum (XPS). It counts from the clean face's vacuum level, with the substrate's own lines held where they are on the clean face, as spectra are aligned in practice. A measured spectrum counts from the sample's Fermi level, and so lies several eV lower, so it's the distances between the lines here, the substrate's included, that compare with one. A shift is this line less the other, so that a positive one is a higher binding energy. Its initial-state part is the change in the depth of the shell's Kohn–Sham level without a hole, and its final-state part is the rest, which is negative where the hole is better screened. Satellites, multiplets and vibrations are left out.", "method": "Plane-wave PAW DFT in VASP 6.6.1, in r²SCAN, HSE06 and PBEsol, all on that one structure, with a cutoff of 450 eV, real-space projectors, Gaussian smearing of 0.05 eV, the Γ point, and the Coulomb kernel cut off across the vacuum. The PAW files are Al_GW, N_GW, W_sv_GW and F. Each energy is the difference of two self-consistent total energies, with and without the hole (ΔSCF). The hole is spherical and has no spin, and the rest of the core is frozen. The runs have no spin. The electron leaves the slab. Our own classical correction turns the thin slab, with a hole in every cell, into a thick solid with one hole. It treats the hole as a charge in a layered dielectric (after Komsa and Pasquarello, Phys. Rev. Lett. 110, 095505, 2013), whose permittivity is the slab's own answer to a field in r²SCAN. With a hole the bands' fillings are held, with few or no empty bands, so VASP's warnings of too few bands and of their order are expected. The energy is minimised until a step gains under 3 meV, or for at most 16 steps (twice, if those still gain over 30), in PBEsol from the ground state's orbitals, and then in each other functional from the last one's. That aims at the state which grows out of the ground state, though where the hole pulls an empty level down, electrons can drift into it. Charges are Bader's, from critic2, and count the hole's own. They're only a rough guide to a shift, since a hole makes its atom's basin swell, and the border between two atoms of one element moves easily. So a species' gain of Bader electrons overstates what the hole draws from the slab, most of all where its atom is bonded to the surface. A bond here is a distance within about 0.4 Å of the sum of two covalent radii.", "scale": "The calculation gives only differences, so each functional is made to match one measured line of each element, which no shift depends on: W 4f7/2 at 31.4 eV from the Fermi level in tungsten (as given by the X-Ray Data Booklet), with HSE06 made to match r²SCAN on a smaller cell of it; F 1s at 694.31 eV in HF gas (as given by Beach, 1985); Al 2p3/2 at 72.7 eV from the Fermi level in aluminium (as given by Preobrajenski et al., 2021), with HSE06 made to match r²SCAN on AlCl3 gas instead; N 1s at 405.52 eV in NH3 gas (as given by Jana and Herbert, 2023). ", "known_errors": "Our lab check was on OH, water and small molecules on oxides, half of them on TiO₂. r²SCAN missed 14 measured shifts between two lines of one element in one sample by 0.30 eV on average, or 11% of their mean size (HSE06 by 0.31 eV and PBEsol by 0.29 eV), and by 1.1 at most, and had the right sign in 14 of the 14 of 0.2 eV or more. It missed 4 distances between lines of unlike elements by 0.34 eV on average, or 0.16% (HSE06 by 0.26 eV and PBEsol by 0.53 eV), and by 0.5 at most. That met our own marks. It had no case like this one, with such a species on this sort of substrate, so these values' errors may be larger. A transition metal's own line in a compound is less sure: r²SCAN missed 6 measured shifts of Ti, Cr, Fe and Co between gases by 0.45 eV on average, or 18% (HSE06 by 0.30 eV). The scale of W and Al is set in a metallic crystal, and carries over to other materials less well. On such scales r²SCAN's binding energies of gases were off from measurements by -0.1 to +0.1 eV for Sn, -1.2 to -0.3 eV for Ti, -1.1 to -0.3 eV for Cr, +0.3 to +0.4 eV for Fe and +0.2 to +0.9 eV for Co (at most 0.3%), and no other element was tested. A distance between such a line and another element's has that error too, and shifts between like compounds should be surer. On the molecules by which we chose the PAW files, r²SCAN's shifts differed on average from those of all-electron PySCF, whose whole core relaxes, by 0.07 eV for W (1%; 4 molecules; 0.03 eV in the final-state part alone), 0.03 eV for F (3%; 8 molecules; 0.01 eV in the final-state part alone), 0.15 eV for Al (6%; 6 molecules; 0.09 eV in the final-state part alone) and 0.04 eV for N (1%; 8 molecules; 0.02 eV in the final-state part alone). In tests on a few insulators and semiconductors, a line moved by 0.03 eV on average and 0.16 at most with the holes twice as far apart, at the same coverage (21 holes, in PBEsol); by 0.03 eV on average and 0.10 at most with a thicker slab (9 holes, in PBEsol); by 0.01 eV on average and 0.08 at most with a finer k-mesh (15 holes, in PBEsol); by 0.03 eV on average and 0.13 at most with a cutoff of 600 eV and exact projectors (9 holes, in r²SCAN). Between our thin slabs of one compound, the distance of the substrate's own lines from each other varies by up to about 0.4 eV (0.7 in SrTiO₃). No shift of a surface species from a free molecule was checked against measurements, and such a one also has the error of the face's vacuum level. The lines are for this coverage, and include the field of the species in the other cells. In three PBEsol tests outside metals, a quarter of the coverage moved a line by 0.14 to 0.37 eV, or 14 to 27% of the species' change to the vacuum level. A line also depends on its structure: bonds 0.02 Å shorter moved one molecule's Hf 4f by 0.22 eV.", "doubts_on_the_structure": ["It counts as whole, but has 2 W–F bonds stretched by over 18%, and so has gone part of the way to a reaction."], "substrate": {"about": "Its own lines are of a hole on one atom near the clean slab's middle, which is only 4 Å under its outermost atoms, moved by their initial-state shifts to the mean of that element's atoms there.", "binding_energy_eV": {"Al 2p3/2": {"r²SCAN": 77.53, "HSE06": 77.4, "PBEsol": 77.48}, "N 1s": {"r²SCAN": 401.11, "HSE06": 401.12, "PBEsol": 401.35}}, "electronic_permittivity_in_the_slab's_middle_in_r²SCAN": 4.3, "change_of_the_vacuum_level_from_the_clean_face's_in_r²SCAN_eV": 0.74}, "lines": [{"line": "W 4f7/2", "atom": "W1", "which_is": "W in WF6, bonded to 6 F, and to N of the surface", "atoms_like_it_with_itself": 1, "bond_lengths_ang": {"F": [1.82, 1.83, 1.87, 2.12, 2.19, 2.2], "surface N": [1.86]}, "height_over_the_clean_face's_outermost_heavy_atom_ang": 2.0, "binding_energy_eV": {"r²SCAN": null, "HSE06": null, "PBEsol": null}}, {"line": "F 1s", "atom": "F2", "which_is": "F in WF6, bonded to W, and to Al of the surface", "atoms_like_it_with_itself": 3, "bond_lengths_ang": {"W": [2.2], "surface Al": [1.82]}, "height_over_the_clean_face's_outermost_heavy_atom_ang": 1.5, "doubt": "Its energy was slow to settle, probably as electrons drifted into a level that the hole pulls down. So every functional's value may include some or all of that transfer, and a measured line may be split, or lie higher. ", "binding_energy_eV": {"r²SCAN": 691.06, "HSE06": 691.0, "PBEsol": 691.01}, "shifts": [{"from": "free WF6's F bonded to W", "eV": {"r²SCAN": -2.33, "HSE06": -2.45, "PBEsol": -2.33}, "initial-state_part_in_r²SCAN_eV": -1.21, "final-state_part_in_r²SCAN_eV": -1.12}], "in_r²SCAN": {"bader_charge_without_and_with_the_hole_e": [-0.81, -0.06], "species'_gain_of_bader_electrons_with_the_hole": 0.19, "range_of_the_like_atoms'_initial-state_shifts_from_this_one_eV": [-0.12, 0.07], "correction_for_the_hole's_images_already_included_eV": 3.51}}, {"line": "F 1s", "atom": "F3", "which_is": "F in WF6, bonded to W", "atoms_like_it_with_itself": 1, "bond_lengths_ang": {"W": [1.87]}, "height_over_the_clean_face's_outermost_heavy_atom_ang": 3.6, "rerun": "So r²SCAN and HSE06 were run again from r²SCAN's own ground state, which stops sooner, with less of that transfer, and those are the values here. Where a transfer is real, the first value may be the better one. PBEsol's correction for the images takes the new dipole too. At first r²SCAN gave 689.81 eV.", "doubt": "Its energy was slow to settle, probably as electrons drifted into a level that the hole pulls down. So every functional's value may include some or all of that transfer, and a measured line may be split, or lie higher. ", "binding_energy_eV": {"r²SCAN": 689.95, "HSE06": 689.99, "PBEsol": 689.95}, "shifts": [{"from": "free WF6's F bonded to W", "eV": {"r²SCAN": -3.44, "HSE06": -3.47, "PBEsol": -3.39}, "initial-state_part_in_r²SCAN_eV": -1.65, "final-state_part_in_r²SCAN_eV": -1.79}], "in_r²SCAN": {"bader_charge_without_and_with_the_hole_e": [-0.57, 0.06], "species'_gain_of_bader_electrons_with_the_hole": 0.47, "correction_for_the_hole's_images_already_included_eV": 3.79}}, {"line": "F 1s", "atom": "F4", "which_is": "F in WF6, bonded to W", "atoms_like_it_with_itself": 2, "bond_lengths_ang": {"W": [1.82]}, "height_over_the_clean_face's_outermost_heavy_atom_ang": 2.6, "rerun": "So r²SCAN and HSE06 were run again from r²SCAN's own ground state, which stops sooner, with less of that transfer, and those are the values here. Where a transfer is real, the first value may be the better one. PBEsol's correction for the images takes the new dipole too. At first r²SCAN gave 690.82 eV.", "doubt": "Its energy was slow to settle, probably as electrons drifted into a level that the hole pulls down. So every functional's value may include some or all of that transfer, and a measured line may be split, or lie higher. ", "binding_energy_eV": {"r²SCAN": 691.03, "HSE06": 691.07, "PBEsol": 691.0}, "shifts": [{"from": "free WF6's F bonded to W", "eV": {"r²SCAN": -2.37, "HSE06": -2.38, "PBEsol": -2.35}, "initial-state_part_in_r²SCAN_eV": -0.56, "final-state_part_in_r²SCAN_eV": -1.81}], "in_r²SCAN": {"bader_charge_without_and_with_the_hole_e": [-0.55, 0.06], "species'_gain_of_bader_electrons_with_the_hole": 0.39, "correction_for_the_hole's_images_already_included_eV": 3.64}}, {"line": "Al 2p3/2", "atom": "Al5", "which_is": "surface Al bonded to 3 N, and to F of the species", "atoms_like_it_with_itself": 2, "bond_lengths_ang": {"N": [1.81, 1.89, 1.9], "species F": [1.82]}, "height_over_the_clean_face's_outermost_heavy_atom_ang": 0.0, "binding_energy_eV": {"r²SCAN": 78.4, "HSE06": 78.32, "PBEsol": 78.31}, "shifts": [{"from": "the substrate's own line", "eV": {"r²SCAN": 0.87, "HSE06": 0.92, "PBEsol": 0.83}, "initial-state_part_in_r²SCAN_eV": 0.58, "final-state_part_in_r²SCAN_eV": 0.29}], "in_r²SCAN": {"bader_charge_without_and_with_the_hole_e": [2.42, 2.73], "range_of_the_like_atoms'_initial-state_shifts_from_this_one_eV": [0.0, 0.22], "correction_for_the_hole's_images_already_included_eV": 3.31}}, {"line": "Al 2p3/2", "atom": "Al6", "which_is": "surface Al bonded to 3 N, and to F of the species", "atoms_like_it_with_itself": 1, "bond_lengths_ang": {"N": [1.82, 1.83, 2.05], "species F": [1.76]}, "height_over_the_clean_face's_outermost_heavy_atom_ang": 0.0, "binding_energy_eV": {"r²SCAN": 79.25, "HSE06": 79.21, "PBEsol": 79.07}, "shifts": [{"from": "the substrate's own line", "eV": {"r²SCAN": 1.71, "HSE06": 1.8, "PBEsol": 1.59}, "initial-state_part_in_r²SCAN_eV": 1.44, "final-state_part_in_r²SCAN_eV": 0.27}], "in_r²SCAN": {"bader_charge_without_and_with_the_hole_e": [2.43, 2.72], "correction_for_the_hole's_images_already_included_eV": 3.34}}, {"line": "N 1s", "atom": "N7", "which_is": "surface N bonded to 3 Al, and to W of the species", "atoms_like_it_with_itself": 1, "bond_lengths_ang": {"Al": [2.0, 2.05, 2.07], "species W": [1.86]}, "height_over_the_clean_face's_outermost_heavy_atom_ang": 0.1, "doubt": "Its energy was slow to settle, probably as electrons drifted into a level that the hole pulls down. So every functional's value may include some or all of that transfer, and a measured line may be split, or lie higher. ", "binding_energy_eV": {"r²SCAN": 402.81, "HSE06": 403.0, "PBEsol": 402.94}, "shifts": [{"from": "the substrate's own line", "eV": {"r²SCAN": 1.7, "HSE06": 1.88, "PBEsol": 1.58}, "initial-state_part_in_r²SCAN_eV": 1.95, "final-state_part_in_r²SCAN_eV": -0.25}], "in_r²SCAN": {"bader_charge_without_and_with_the_hole_e": [-1.8, -1.48], "correction_for_the_hole's_images_already_included_eV": 3.45}}], "agreement_of_the_functionals": {"shifts_whose_sign_they_agree_on": 6, "shifts_whose_sign_they_disagree_on": 0, "their_mean_span": "0.14 eV, or 7% of the shifts' mean size"}, "clean_face's_top_atoms'_binding_energies_in_r²SCAN_eV": ["N bonded to 3 Al, 0.0 Å deep: 400.17", "Al bonded to 3 N, 0.2 Å deep: 78.31", "Al bonded to 4 N, 0.8 Å deep: 77.14", "N bonded to 4 Al, 0.8 Å deep: 401.69"], "structure": {"about": "In Å, with z along the outward normal. The atoms with lines are numbered, and the rest of the species and the slab's nearest atoms follow.", "cell_ang": [[10.556, 0.0, 0.0], [-4.685, 8.773, 0.0], [0.0, 0.0, 23.0]], "atoms": ["W1 0.00 0.00 0.00", "F2 -0.65 2.06 -0.43", "F3 0.28 -0.84 1.64", "F4 1.29 1.13 0.61", "Al5 -1.06 3.01 -1.93", "Al6 1.48 -1.69 -1.95", "N7 0.39 0.05 -1.82", "F 1.74 -1.30 -0.25", "F -1.76 0.18 0.46", "F -0.59 -2.01 -0.32", "N -1.91 4.60 -1.96", "N 3.01 -1.28 -2.83", "N 0.26 -2.75 -2.81", "N -2.06 1.68 -2.83", "N 0.64 3.09 -2.76", "Al -1.40 -2.72 -1.95", "Al -1.31 -0.02 -2.88", "Al 1.58 1.47 -2.76", "N -2.33 -1.21 -2.07", "Al 3.91 -2.98 -2.75", "Al 1.14 -4.45 -2.74", "Al 2.69 -0.75 -4.63", "Al -0.02 -2.21 -4.61", "Al 0.35 3.65 -4.61", "Al 4.02 0.08 -2.15", "Al 0.91 -7.25 -2.16", "Al -2.38 2.22 -4.63", "Al 6.38 -4.30 -2.13", "N -0.90 -0.53 -4.63", "N 1.79 0.92 -4.57", "N 3.17 1.62 -1.94", "N 0.08 -5.71 -1.95", "N 1.61 -2.00 -5.50", "N 5.54 -2.76 -1.98"]}, "run_times": ["the ground state of a slab in VASP, in PBEsol and then r²SCAN and then HSE06, with its answer to a field (103 atoms): 639 s on 16 vCPUs (AMD EPYC).", "a core hole of a slab in VASP, in PBEsol and then r²SCAN and then HSE06, 7 runs (103 atoms): 389 to 866 s each on 16 vCPUs (AMD EPYC, Intel Xeon).", "a core hole of a slab in VASP, in r²SCAN and then HSE06, 3 runs (103 atoms): 736 to 862 s each on 16 vCPUs (AMD EPYC, Intel Xeon)."]}